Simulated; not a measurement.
{"formula": "Sr2Pd4Ge3P", "space_group": "P-4m2", "property": "electric field gradients and quadrupole couplings", "method": {"name": "r²SCAN", "program": "dft", "known_error": "In our tests on 74 crystals, 83 quadrupole couplings of various elements lay typically 10% from the measured ones, and within 25% four times in five, though small ones can be far off."}, "caution": "Some of these results are doubtful; see the notes after them.", "structure": {"cell": {"a": 4.432, "c": 9.934}, "sites": [["Sr", "2g", 0, 0.5, 0.2587], ["Pd", "1a", 0, 0, 0], ["Pd", "1b", 0.5, 0.5, 0], ["Pd", "2g", 0, 0.5, 0.6186], ["Ge", "1c", 0.5, 0.5, 0.5], ["Ge", "2g", 0, 0.5, 0.8773], ["P", "1d", 0, 0, 0.5]], "relaxed_in": "r²SCAN", "starting_structure": "a calculated one from the Alexandria database"}, "values": {"sites": null}, "ground_state": {"method": "r²SCAN", "program": "dft", "energy_above_hull_meV_per_atom": 50, "magnetic_order": "none"}, "notes_on_the_results": {"notes": ["The gradients are for atoms at rest. Vzz is the tensor's principal value of largest size, in 10²¹ V/m², and η its asymmetry. C_Q is the size of eQVzz/h, for ⁷³Ge, which has spin 9/2 and Q = −196 mb (Stone, IAEA, INDC(NDS)-0833, 2021). A site's number counts its element's sites in the structure's order. None is given as a value, since a gradient at Ge didn't settle.", "At Ge1, Vzz = −13.8 along c and η = 0, so ⁷³Ge has C_Q = 65.4 MHz and its highest NQR line at 10.9 MHz.", "The gradient at Ge2 didn't settle, since its Vzz of about +0.09 changes by 0.13 on a coarser mesh of k-points.", "By Löwdin's projections, Ge1's p orbital along the axis of Vzz holds 1.09 electrons, and the two across it 0.80 each on average. These counts move charge from anions to cations, so they compare only between sites with like neighbours, and to about 0.03 electron. In our tests such counts followed large changes of a gradient, but not always those of about 10%.", "Vzz at other sites: Sr −0.78, Pd1 +4.92, Pd2 +5.03, Pd3 +3.26, P −4.55. Vzz at Pd is unsure, since it's what is left of large parts that cancel, on which our codes have disagreed.", "At another element's site that isn't called unsure, a coarser mesh of k-points may change the gradient by up to a quarter, or by 0.04 × 10²¹ V/m² where it is small."]}, "run_times": {"this_property": ["r²SCAN single point with electric field gradients (10 atoms, 2,028 k-points): 22 s on 16 vCPUs (AMD EPYC).", "r²SCAN single point with electric field gradients (10 atoms, 968 k-points): 34 s on 4 vCPUs (AMD EPYC).", "r²SCAN single point (10 atoms, 486 k-points): 57 s on 4 vCPUs (AMD EPYC).", "Together these used 12 vCPU-minutes."]}}